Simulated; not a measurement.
{"formula": "MgTiIrAl", "space_group": "F-43m", "property": "self-trapping of a carrier as a small polaron", "of": {"carrier": "hole"}, "method": {"name": "r²SCAN supercell at one k-point, searched from several distortions in PBEsol, with the carrier's self-interaction avoided by taking its energy from an orbital of the distorted, neutral cell and its forces from a run with a twentieth of it", "program": "VASP 6.6.1, with our DFT code for the permittivities", "known_error": "In 34 cases in oxides and halides, of which only three were free holes, it agreed with measurement on whether a carrier traps itself."}, "notes": ["The supercell has 52 atoms, and its images lie 9.8 Å apart. In that cell, at one mean-value k-point, away from Γ, VASP relaxed three starting distortions with PBEsol, in which none bound the hole, and then the likeliest of them with r²SCAN. In r²SCAN, at that k-point, the undistorted cell's highest filled orbital is 65% on Ti and 30% on Ir, counting only what lies within spheres about the atoms.", "The values leave out spin–orbit coupling.", "The remaining notes are on the crystal's structure and ground state.", "In an intermetallic compound, boride, carbide or silicide of a transition metal, the gap in r²SCAN can be too wide as well as too narrow."], "values": {"trapping_energy_eV": 0.0}, "structure": {"cell": {"a": 6.215}, "sites": [["Mg", "4a", 0, 0, 0], ["Ti", "4c", 0.25, 0.25, 0.25], ["Ir", "4b", 0.5, 0.5, 0.5], ["Al", "4d", 0.75, 0.75, 0.75]], "relaxed_in": "r²SCAN", "starting_structure": "a calculated one from the Open Quantum Materials Database"}, "ground_state": {"method": "r²SCAN", "program": "our DFT code", "energy_above_hull_meV_per_atom": 7, "magnetic_order": "none"}, "notes_on_the_results": {"notes": ["No self-trapped hole was found. From the likeliest starting structure it spread too far to count as localised in both functionals, even when the forces that it exerts on the atoms were artificially increased. So the trapping energy is given as 0. A large polaron, wider than the cell, isn't ruled out.", "A starting distortion around a single atom was calculated for Ti, Ir and Al, and for no other element. Much of the valence-band top lies on Ir."]}, "run_times": {"this_property": ["Our DFT code, r²SCAN single point (4 atoms, 6×6×6 k-mesh): 4 s on 4 vCPUs (Intel Xeon).", "Our DFT code, r²SCAN DFPT Γ-point phonons, permittivity and Born charges with their ground state (4 atoms, 7×7×7 k-mesh, further k-points of its own for the field's response): 17 s on 4 vCPUs (Intel Xeon)."]}}